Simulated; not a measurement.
{"material": "amorphous SiO₂/largely crystalline HfO₂ with an oxide layer of 50% Lu and 50% Mo", "family": "dipole layers between amorphous silica and largely crystalline hafnia", "design": {"dopant": "Lu", "codopant": "Mo", "share": 50}, "added_cations_1e14_per_cm2": {"Lu": 3.63, "Mo": 3.63}, "method": "Learned potentials made this structure. NEP89 quenched the two films, and PET-MAD relaxed them, and then, with every mass set to 25 u, melted the middle of the stack at 5000 K, held it at 3200 K for 4.5 ps, cooled it to 1400 K in 9 ps and then to 100 K, and relaxed it. r²SCAN at 500 eV (PAW, Γ point, dipole correction) then relaxed it for up to 12 steps, towards 0.12 eV/Å. Atoms tagged 0 stayed where the potentials put them, and those tagged 2 moved as one body. The undoped stacks' and crystalline oxides' values were calculated beforehand in the DFT code, with the same PAW files. A threshold shift is the vacuum step of a blank, which is the same stack with a layer of HfO₂, less this stack's.", "check_against_measurements": "This method missed its check: for six elements, differences between mean shifts were 0.32 V off, where 0.25 was allowed and predicting no change gives 0.44. That supports a large change's direction, and not its size. The other quantities are unchecked. No measured shift was compared for Lu. No measured shift was compared for Mo.", "limits": "There is no silicon channel, gate metal or fixed charge, and the layer was put at the interface by hand. The potentials have no explicit long-range electrostatics. PET-MAD's energies favour large dipoles more than r²SCAN's do, so it probably exaggerates differences between layers. The slab's free faces can set its gap. The melt's height is fixed by an assumed volume for each oxide, which the added thickness mostly repeats.", "note": "This is one small glass. Its step scatters from glass to glass by 0.6 to 1.2 V, depending on the layer, so only the mean of many is a prediction. A state's shares are as the DFT code divides it among the atoms, and another division would give other shares.", "zero_of_the_shifts": "The blank only adds HfO₂ to HfO₂, which should shift nothing, yet its vacuum step lies 0.26 ± 0.05 V from that of the stack with no layer, for an unknown cause. So the zero of these shifts is unsure by about that much, and those from the blank were mostly more negative than the measured ones. This layer's mean shift is negative from the blank and positive from the stack with no layer, so the calculation doesn't show which way it moves a threshold.", "threshold_shift_of_all_cells_V": {"mean": -0.122, "standard_error": 0.081, "cells": 127, "mean_from_the_stack_with_no_layer": 0.147}, "r2SCAN": {"vacuum_step_hafnia_less_silica_eV": -1.176, "slab_gap_eV": 2.54, "highest_filled_state_shares": {"O": 0.95, "Si": 0.0, "Hf": 0.05, "Mo": 0.0, "Lu": 0.0}, "lowest_empty_state_shares": {"O": 0.42, "Si": 0.01, "Hf": 0.01, "Mo": 0.54, "Lu": 0.02}, "threshold_shift_V": -0.45, "largest_force_left_eV_per_angstrom": 0.082, "dopants": {"Lu": {"effective_coordination_number": 5.1, "oxygen_bond_angstrom": 2.207, "share_of_its_oxygens_on_Si": 0.2, "share_of_its_oxygens_on_Hf": 0.6}, "Mo": {"effective_coordination_number": 3.93, "oxygen_bond_angstrom": 1.779, "share_of_its_oxygens_on_Si": 0.17, "share_of_its_oxygens_on_Hf": 0.44}}, "Si_O_Si_bridges": 44, "oxygens_on_one_Si": 8, "O_O_bonds": 0}, "structure_from_the_learned_potentials": {"cell_angstrom": [10.5, 10.5, 30.0], "elements": "O Si O O O O O O O O O O O Si Si Si O O Si Si O O O O Si Si O Si Si O Si O Si O O O O Si O Si Si O O O Si O O O O O Si O O O O O O O Si O Si O Si O O Si Si Si Si O O O O Hf O O O Hf O O O Hf O O Hf O O Hf Hf O O Hf O O O O Hf O O O O Hf Hf O Hf O Hf Hf O Hf O O O Hf O O Hf O O Hf O O O Hf Hf O Hf O O O O Hf Hf O O Hf O O O O O Hf O O O O O Mo O O Lu O O O O O O O O Mo O O O Mo O Lu Lu O Mo Lu", "tags": "10011000111011110011001000001110011011000111110101101001111000011100110012112122211122112221111112212122222121121222112122112111221221122111222111111111111111111111111111", "positions_angstrom": [[9.572, 8.771, 9.868], [8.002, 7.991, 6.04], [7.133, 3.147, 7.411], [7.87, 6.624, 9.543], [4.559, 7.978, 14.679], [8.863, 3.274, 5.503], [6.727, 7.056, 5.653], [1.797, 2.548, 8.49], [9.787, 10.081, 12.025], [0.621, 7.118, 13.55], [6.166, 1.745, 14.155], [3.029, 1.208, 6.576], [0.016, 0.774, 9.767], [6.861, 0.381, 13.446], [6.714, 2.262, 11.262], [2.884, 0.151, 11.393], [7.755, 9.486, 5.378], [6.931, 1.698, 5.154], [3.426, 8.278, 15.837], [9.859, 0.668, 13.186], [6.109, 5.636, 7.786], [7.339, 0.576, 7.514], [6.501, 6.528, 12.997], [2.779, 5.827, 8.392], [5.842, 5.8, 6.199], [6.678, 1.872, 8.281], [9.803, 2.257, 7.959], [6.895, 0.259, 5.956], [4.319, 8.806, 9.503], [3.784, 6.242, 12.553], [2.064, 0.246, 14.483], [10.271, 7.116, 8.171], [10.006, 3.238, 6.64], [7.987, 3.12, 11.852], [4.34, 8.905, 17.023], [5.298, 10.439, 5.958], [6.467, 9.576, 14.198], [3.644, 3.173, 11.476], [10.113, 4.796, 7.086], [2.876, 5.554, 6.792], [8.895, 7.682, 8.829], [7.186, 2.0, 9.76], [5.289, 2.991, 11.33], [6.668, 0.744, 11.895], [0.004, 9.89, 10.574], [6.597, 9.821, 18.425], [8.03, 8.326, 7.624], [5.214, 5.716, 10.053], [1.516, 6.285, 6.207], [3.303, 3.348, 13.024], [9.607, 3.307, 11.765], [4.183, 9.732, 8.123], [8.414, 0.741, 13.9], [0.881, 2.665, 5.991], [4.234, 6.1, 6.068], [1.604, 9.75, 10.877], [10.291, 2.13, 12.654], [3.384, 7.532, 9.986], [3.586, 5.871, 9.829], [3.01, 3.944, 6.598], [10.464, 6.344, 6.747], [6.355, 4.455, 5.384], [4.367, 0.51, 7.161], [2.399, 9.403, 15.299], [10.348, 3.305, 10.328], [6.275, 6.538, 9.15], [2.219, 2.569, 6.91], [7.271, 3.165, 5.798], [0.331, 2.234, 9.186], [5.766, 8.095, 9.215], [9.401, 7.14, 5.741], [5.075, 1.674, 8.064], [5.667, 2.548, 19.19], [9.125, 10.187, 24.418], [9.12, 9.506, 19.55], [2.743, 6.879, 16.199], [5.625, 8.724, 23.025], [8.612, 6.526, 17.112], [2.125, 0.946, 22.838], [2.126, 3.472, 23.026], [7.375, 0.98, 24.794], [5.642, 1.135, 20.734], [1.831, 4.626, 19.453], [8.507, 7.112, 19.086], [7.374, 7.605, 23.314], [3.873, 6.231, 24.786], [0.241, 10.496, 17.224], [5.673, 5.08, 17.01], [2.125, 10.189, 24.419], [3.876, 9.039, 24.846], [9.123, 0.941, 22.835], [0.045, 8.95, 18.274], [0.64, 2.025, 21.048], [9.263, 5.845, 15.19], [7.358, 2.211, 21.106], [7.378, 7.43, 21.245], [0.425, 3.047, 19.31], [3.875, 0.981, 24.79], [2.125, 8.722, 23.027], [6.886, 9.944, 21.001], [5.626, 6.198, 22.833], [2.25, 6.184, 20.739], [3.875, 2.356, 23.319], [9.125, 3.467, 23.03], [5.625, 4.94, 24.415], [7.372, 3.791, 24.845], [3.873, 7.607, 23.316], [7.723, 3.344, 19.441], [7.374, 9.039, 24.841], [2.237, 0.753, 20.602], [9.226, 2.293, 18.489], [0.376, 3.788, 24.845], [0.164, 6.85, 17.489], [5.626, 10.19, 24.418], [9.126, 8.718, 23.027], [0.372, 6.229, 24.795], [8.988, 6.118, 20.765], [4.113, 10.355, 20.274], [9.128, 6.19, 22.834], [1.807, 5.584, 17.46], [2.119, 6.195, 22.836], [3.876, 3.79, 24.844], [2.474, 6.97, 18.871], [3.836, 3.567, 19.408], [0.374, 7.602, 23.32], [0.36, 6.961, 21.07], [5.59, 6.153, 20.688], [4.882, 5.019, 14.958], [0.376, 9.038, 24.846], [7.374, 6.232, 24.786], [6.586, 6.764, 16.413], [2.124, 4.939, 24.418], [7.374, 2.354, 23.32], [1.598, 9.622, 19.516], [9.573, 4.372, 20.001], [0.375, 2.353, 23.319], [5.625, 3.473, 23.024], [0.41, 0.31, 14.36], [7.569, 4.721, 17.76], [3.887, 4.874, 20.966], [5.628, 0.947, 22.837], [9.125, 4.938, 24.418], [0.373, 0.978, 24.79], [5.112, 5.215, 18.895], [2.342, 2.054, 19.051], [2.259, 1.61, 15.359], [3.547, 4.277, 17.224], [7.234, 2.133, 15.619], [3.112, 4.477, 10.597], [5.801, 7.7, 19.36], [0.124, 1.866, 16.389], [9.99, 4.706, 12.526], [1.404, 4.786, 14.952], [2.791, 0.168, 13.037], [3.825, 7.457, 21.141], [2.96, 1.735, 10.965], [7.359, 0.668, 16.485], [3.885, 2.204, 21.158], [6.001, 3.111, 16.421], [4.981, 6.424, 13.735], [7.215, 4.929, 20.661], [4.168, 9.874, 10.749], [8.58, 8.476, 16.87], [0.082, 5.608, 14.036], [8.841, 2.863, 15.491], [3.818, 8.63, 19.125], [3.197, 3.534, 15.043], [0.774, 3.693, 17.309], [7.392, 8.901, 19.69], [6.539, 8.951, 16.252]]}, "structure_after_r2SCAN": {"cell_angstrom": [10.5, 10.5, 30.0], "elements": "O Si O O O O O O O O O O O Si Si Si O O Si Si O O O O Si Si O Si Si O Si O Si O O O O Si O Si Si O O O Si O O O O O Si O O O O O O O Si O Si O Si O O Si Si Si Si O O O O Hf O O O Hf O O O Hf O O Hf O O Hf Hf O O Hf O O O O Hf O O O O Hf Hf O Hf O Hf Hf O Hf O O O Hf O O Hf O O Hf O O O Hf Hf O Hf O O O O Hf Hf O O Hf O O O O O Hf O O O O O Mo O O Lu O O O O O O O O Mo O O O Mo O Lu Lu O Mo Lu", "tags": "10011000111011110011001000001110011011000111110101101001111000011100110012112122211122112221111112212122222121121222112122112111221221122111222111111111111111111111111111", "positions_angstrom": [[9.586, 8.78, 9.869], [8.002, 7.991, 6.04], [7.133, 3.147, 7.411], [7.866, 6.631, 9.541], [4.688, 8.016, 14.699], [8.863, 3.274, 5.503], [6.727, 7.056, 5.653], [1.797, 2.548, 8.49], [9.795, 10.105, 12.048], [0.688, 7.149, 13.5], [6.278, 1.885, 14.281], [3.029, 1.208, 6.576], [0.0, 0.798, 9.784], [6.88, 0.518, 13.516], [6.723, 2.319, 11.26], [2.904, 0.201, 11.4], [7.755, 9.486, 5.378], [6.931, 1.698, 5.154], [3.554, 8.358, 15.834], [9.918, 0.707, 13.2], [6.109, 5.636, 7.786], [7.339, 0.576, 7.514], [6.75, 6.567, 13.123], [2.779, 5.827, 8.392], [5.842, 5.8, 6.199], [6.678, 1.872, 8.281], [9.803, 2.257, 7.959], [6.895, 0.259, 5.956], [4.318, 8.821, 9.509], [4.073, 6.232, 12.599], [2.13, 0.315, 14.493], [10.271, 7.116, 8.171], [10.006, 3.238, 6.64], [8.015, 3.158, 11.827], [4.451, 8.985, 17.038], [5.298, 10.439, 5.958], [6.493, 9.719, 14.279], [3.676, 3.224, 11.504], [10.113, 4.796, 7.086], [2.876, 5.554, 6.792], [8.895, 7.682, 8.829], [7.174, 1.981, 9.765], [5.314, 3.079, 11.303], [6.628, 0.845, 11.97], [0.005, 9.912, 10.591], [6.707, 10.021, 18.455], [8.03, 8.326, 7.624], [5.212, 5.724, 10.04], [1.516, 6.285, 6.207], [3.386, 3.377, 13.062], [9.635, 3.342, 11.763], [4.183, 9.732, 8.123], [8.465, 0.843, 13.904], [0.881, 2.665, 5.991], [4.234, 6.1, 6.068], [1.614, 9.81, 10.895], [10.337, 2.149, 12.614], [3.382, 7.544, 9.991], [3.586, 5.886, 9.833], [3.01, 3.944, 6.598], [10.464, 6.344, 6.747], [6.355, 4.455, 5.384], [4.367, 0.51, 7.161], [2.53, 9.48, 15.294], [10.36, 3.345, 10.314], [6.272, 6.548, 9.144], [2.219, 2.569, 6.91], [7.271, 3.165, 5.798], [0.328, 2.249, 9.19], [5.763, 8.103, 9.222], [9.401, 7.14, 5.741], [5.075, 1.674, 8.064], [5.886, 2.764, 19.264], [9.351, 10.433, 24.488], [9.292, 9.775, 19.551], [2.848, 6.964, 16.187], [5.851, 8.97, 23.094], [8.785, 6.704, 17.161], [2.351, 1.193, 22.908], [2.352, 3.718, 23.096], [7.602, 1.227, 24.863], [5.871, 1.356, 20.806], [2.057, 4.853, 19.548], [8.768, 7.373, 19.154], [7.6, 7.851, 23.384], [4.099, 6.477, 24.855], [0.489, 10.527, 17.308], [5.876, 5.177, 17.075], [2.352, 10.435, 24.489], [4.102, 9.285, 24.915], [9.349, 1.187, 22.905], [0.307, 9.063, 18.465], [0.867, 2.271, 21.14], [9.4, 5.944, 15.268], [7.576, 2.441, 21.177], [7.602, 7.668, 21.301], [0.652, 3.281, 19.413], [4.101, 1.227, 24.859], [2.351, 8.968, 23.097], [7.087, 10.155, 21.028], [5.852, 6.444, 22.902], [2.479, 6.43, 20.809], [4.101, 2.602, 23.388], [9.351, 3.713, 23.099], [5.851, 5.186, 24.484], [7.598, 4.037, 24.914], [4.1, 7.854, 23.386], [7.957, 3.564, 19.514], [7.6, 9.285, 24.911], [2.463, 0.984, 20.705], [9.492, 2.489, 18.554], [0.602, 4.034, 24.914], [0.335, 6.979, 17.584], [5.852, 10.436, 24.488], [9.353, 8.964, 23.096], [0.598, 6.475, 24.864], [9.204, 6.357, 20.836], [4.325, 10.596, 20.339], [9.354, 6.437, 22.903], [1.999, 5.766, 17.563], [2.345, 6.442, 22.905], [4.102, 4.036, 24.914], [2.661, 7.221, 18.921], [4.053, 3.78, 19.498], [0.601, 7.848, 23.389], [0.583, 7.208, 21.118], [5.818, 6.362, 20.75], [5.072, 5.012, 15.013], [0.602, 9.284, 24.916], [7.6, 6.478, 24.855], [6.706, 6.867, 16.444], [2.351, 5.186, 24.487], [7.6, 2.6, 23.389], [1.808, 9.826, 19.674], [9.793, 4.598, 20.082], [0.602, 2.599, 23.388], [5.851, 3.719, 23.094], [0.479, 0.346, 14.361], [7.786, 4.952, 17.895], [4.107, 5.109, 21.05], [5.854, 1.193, 22.907], [9.351, 5.185, 24.488], [0.599, 1.225, 24.86], [5.324, 5.403, 18.967], [2.547, 2.261, 19.139], [2.339, 1.681, 15.372], [3.768, 4.431, 17.289], [7.526, 2.207, 15.635], [3.102, 4.529, 10.648], [6.026, 7.883, 19.397], [0.306, 1.973, 16.575], [9.983, 4.732, 12.547], [1.484, 4.812, 14.83], [2.848, 0.23, 13.041], [4.052, 7.7, 21.192], [2.992, 1.788, 10.978], [7.659, 0.758, 16.521], [4.111, 2.439, 21.232], [6.447, 3.247, 16.552], [5.215, 6.45, 13.826], [7.444, 5.157, 20.727], [4.171, 9.9, 10.744], [8.666, 8.611, 16.875], [0.132, 5.657, 14.026], [9.148, 2.918, 15.478], [4.06, 8.861, 19.189], [3.281, 3.63, 15.082], [1.028, 3.872, 17.373], [7.584, 9.123, 19.699], [6.656, 9.074, 16.314]]}, "run_times": ["melt and quench of 2 cells with the learned potential PET-MAD, 64 runs (170 atoms): 2,502 to 6,261 s each on 4 vCPUs (AMD EPYC, Intel Xeon).", "r²SCAN relaxation, 128 runs (170 atoms): 121 to 1,230 s each on 16 vCPUs (AMD EPYC, Intel Xeon).", "HSE06 single point, 4 runs (170 atoms): 420 to 879 s each on 16 vCPUs (AMD EPYC)."]}